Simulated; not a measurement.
{"formula": "ZnInVF6", "space_group": "C2", "property": "surface energy and band edges", "of": {"face": "(1 0 0)", "termination": "2 F, with F at 0.38 Å beneath it as cut"}, "method": {"name": "r²SCAN+U (U = 1 eV on V) on a slab", "program": "dft"}, "notes": ["The cut breaks 3.7 In–F (2.76 Å), 3.7 V–F (1.98 Å) and 3.7 Zn–F (2.06 Å) bonds per nm², for the two new faces together.", "In the slab, the orbitals that have a U started from the crystal's own filling. The free atoms were slightly shaken. The outer ions' other fillings weren't searched, and one may lie lower.", "The slab is bare and stoichiometric. A learned potential (PET-OMat) chose its cut and starting positions, from which r²SCAN+U relaxed it, with its middle held.", "The remaining notes are on the crystal's structure and ground state.", "In our tests on five chlorides and bromides, the gap in r²SCAN with a U was up to 1.5 eV too narrow. We have tested no fluoride, whose gap may be several eV too narrow.", "r²SCAN+U can choose the wrong magnetic order, or give one to a crystal that really has none.", "With a U, an order of the d orbitals can distort a crystal far more than it really does."], "caution": "Some of these results are doubtful; see the notes after them.", "values": {"surface_energy_J_per_m2": null, "ionisation_energy_eV": null, "electron_affinity_eV": null}, "structure": {"cell": {"a": 5.393, "b": 9.181, "c": 5.9, "beta": 90.64}, "sites": [["Zn", "2a", 0, 0, 0], ["In", "2b", 0, 0.6768, 0.5], ["V", "2a", 0, 0.3373, 0], ["F", "4c", 0.1194, 0.1741, 0.1834], ["F", "4c", 0.182, 0.4732, 0.1853], ["F", "4c", 0.1958, 0.8531, 0.184]], "relaxed_in": "r²SCAN+U (U = 1 eV on V)", "starting_structure": "a calculated one from the Alexandria database", "slab": {"atoms": 36, "thickness_A": 10.8, "surface_cell": {"a": 5.9, "b": 9.18, "gamma": 90.0}}}, "ground_state": {"method": "r²SCAN+U", "program": "dft", "energy_above_hull_meV_per_atom": 49, "magnetic_order": "ferromagnetic", "kind_of_order_is_decided_in_this_method": false}, "notes_on_the_results": {"notes": ["The slab, or the cell that it's set against, may not have kept the crystal's state of spins and orbitals. So its figures are unreliable, and none is given as a value.", "The remaining notes are on the crystal's structure and ground state.", "The crystal's relaxation began in space group P312 with 9 atoms in the primitive cell, and didn't keep that symmetry.", "The magnetic order is undecided, since the lowest states are too close to rank with confidence.", "The gap depends on the order: in r²SCAN+U and on the same k-points, another state, with opposed spins and no net moment, has a gap that is 0.13 eV wider."], "on_the_method": {"known_error": "None applies, since it gives no value."}}, "run_times": {"this_property": ["The learned potential PET-OMat, first guess at the structure, which DFT may not use (9 atoms): 13 s on 4 vCPUs (AMD EPYC).", "The learned potential PET-OMat, screening and relaxations of candidate slabs, 4 runs (at most 96 atoms): from 62 s (1 face) to 5.6 min (14 faces) on 16 vCPUs, summing to 10 min.", "r²SCAN+U relaxation in a fixed cell, 11 runs (spin-polarised): from 19 s (9 atoms, 108 k-points, 6 steps) to 6.5 min (54 atoms, 6 k-points, cell with vacuum, 22 steps) on 16 vCPUs (AMD EPYC), summing to 26 min.", "r²SCAN+U single point, 18 runs (spin-polarised): from 16 s (18 atoms, 60 k-points) to 14 min (72 atoms, 55 k-points, cell with vacuum) on 16 vCPUs, summing to 40 min.", "r²SCAN+U single point, 3 runs (9 atoms, spin-polarised): from 16 s to 25 s (both of those: 108 k-points) on 4 vCPUs (AMD EPYC), summing to 60 s.", "r²SCAN+U single point (144 atoms, 30 k-points, spin-polarised, cell with vacuum): 23 min on 32 vCPUs (AMD EPYC).", "r²SCAN+U single point with band energies, 3 runs (spin-polarised, cell with vacuum): from 2.1 min (54 atoms, 12 k-points, bands at 22 k-points) to 3.5 min (81 atoms, 9 k-points, bands at 17 k-points) on 16 vCPUs (AMD EPYC), summing to 7.9 min.", "r²SCAN+U single point with band energies (9 atoms, 48 k-points, bands at 1 k-point, spin-polarised): 8 s on 4 vCPUs (AMD EPYC).", "HSE06 single point with band energies (9 atoms, 48 k-points, bands at 3 k-points, spin-polarised): 42 s on 16 vCPUs (AMD EPYC).", "HSE06 single point, 3 runs (spin-polarised, cell with vacuum): from 70 min (36 atoms, 6 k-points) to 2.3 h (54 atoms, 4 k-points) on 16 vCPUs (AMD EPYC), summing to 4.8 h.", "Together these used 112 vCPU-hours.", "These runs were for 7 cuts of its faces together."]}}